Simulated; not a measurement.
{"material": "Fm-3m NiSi₂(111) on I4/mcm Ta₂Ni(211)", "family": "joints between two conductors", "design": {"substrate": "Ta2Ni", "film": "NiSi2", "fit": 1}, "method": "One abrupt interface between two stoichiometric slabs in vacuum, at 0 K, with the film strained to the substrate. Indices are on the axes of each space group's standard setting. Each crystal was relaxed beforehand in r²SCAN+rVV10 in VASP. The learned potential PET-MAD ranked its faces and endings, and with D3 chose the arrangement, and but for magnetic metals and some other magnets set the film's thinning and inner displacements and each slab's far face, which DFT holds as they are. r²SCAN+rVV10 in our DFT code (PAW, 480 eV, dipole correction) relaxed up to 6 Å on each side of the interface, and the same atoms of each slab alone, for up to three pairs of endings. The values are those of the pair with the highest work of separation less the cost of its two cuts, which is the potential's less what the bare slabs gain in DFT.", "check_against_measurements": {"summary": "The works were compared with published values for 30 pairs. The 6 pairs of solid elements, whose values rest on estimated surface energies, were 0.27 J/m² off (root mean square), but the 24 of a metal on a carbide, nitride or boride, mostly measured as liquid drops and then raised by 28% (the median by which the solid metals' calculated surface energies exceed their liquids' measured surface tensions), were 1.3 J/m² too high on average, and their differences hardly beat predicting none (1.15 against 1.26 J/m²). The work functions of 41 faces, nearly all of elements, were 0.31 eV off, and 0.11 eV too low on average. Works between other compounds, and the distance, are unchecked. About a fifth of the library was added after this comparison: most of its magnets, ordered alloys and semimetals, every crystal of over 24 atoms, and those with Pr, Nd or a noble gas.", "properties": {"work of separation": {"bar": "missed, with an error in a change of 1.18 J/m², against a bar of 0.45 and 1.44 for predicting no change", "least_change_taken_as_resolved": "1.45 J/m²"}, "contact potential": {"bar": "missed, with an error in a change of 0.41 eV, against a bar of 0.30 and 0.82 for predicting no change", "least_change_taken_as_resolved": "0.45 eV"}}}, "warnings": ["Nothing tests how far the two crystals would react in time, or whether this interface could be grown. Other faces, endings or oxygen contents can give very different values."], "caution": "Some of these results are doubtful; see the notes after them.", "substrate": {"formula": "Ta2Ni", "space_group": "I4/mcm", "lattice_lengths_A": [6.167, 6.167, 4.831], "face": "(211)", "cells_in_the_ending": 1, "outer_planes_before_relaxing": "TaNi, Ta₂ at 0.6 Å, TaNi at 1.1 Å, TaNi at 2.5 Å", "on_the_relaxed_bare_face": "each element's outermost atom lies at a depth of 0.0 Å for Ni and 0.3 Å for Ta", "bare_work_function_eV": 4.56}, "film": {"formula": "NiSi2", "space_group": "Fm-3m", "lattice_lengths_A": [5.375, 5.375, 5.375], "face": "(111)", "cells_in_the_ending": 1, "outer_planes_before_relaxing": "Si, Ni at 0.8 Å, Si at 1.6 Å", "on_the_relaxed_bare_face": "each element's outermost atom lies at a depth of 0.0 Å for Si and 0.7 Å for Ni", "note": "The lattice lengths are the unstrained crystal's, and the bare levels the strained film's.", "bare_work_function_eV": 4.73}, "fit": "6 cells of NiSi₂(111) on 2 of Ta₂Ni(211), with [10-1] along [01-1], in 76.7 Å² and 132 atoms; the film is strained by +3.1% and −0.9% in the plane and −0.6% along its normal", "values": {"work_of_separation_J_per_m2": 4.09, "shortest_distance_across_A": 2.12, "contact_potential_eV": 0.17}, "standard_errors": {"work_of_separation_J_per_m2": 0.08, "contact_potential_eV": 0.13, "shortest_distance_across_A": 0.08}, "definitions": {"work_of_separation_J_per_m2": "The energy to part the interface into two relaxed slabs, with the film still strained.", "shortest_distance_across_A": "The shortest distance between an atom of the substrate and one of the film.", "contact_potential_eV": "The film's work function less the substrate's, on the bare faces that join.", "standard_errors": "Rough allowances for tied endings, a field in a slab, charge in r²SCAN's bands or a semimetal's gap on the k-mesh. They aren't statistical, and leave out the method's own error."}, "search": ["the learned potential PET-MAD, with D3's dispersion, relaxed 48 placings of 3 pairs of endings, and has a work of separation of 4.52 J/m² for this one", "Ta₂Ni ends, before relaxing and in one cell of its face, in TaNi, Ta₂ at 0.6 Å, TaNi at 1.1 Å, TaNi at 2.5 Å", "NiSi₂ ends, before relaxing and in one cell of its face, in Si, Ni at 0.8 Å, Si at 1.6 Å"], "other_endings": ["in the same DFT with Ta₂Ni ending in Ta, Ta₂ at 0.4 Å, TaNi at 0.9 Å, TaNi at 2.3 Å, which ranks 0.03 J/m² behind: contact potential +0.43 eV and work of separation 4.26 J/m², with a bare work function of 4.29 eV for Ta₂Ni and Si–Ni nearest across (its joined cell's furthest atom, of Si, moved 1.20 Å; less sure, for a rearranged joined cell and the start of a reaction or of mixing)", "in the same DFT with Ta₂Ni ending in Ni, TaNi at 1.3 Å, Ta₂ at 1.8 Å, TaNi at 2.3 Å, which ranks 0.15 J/m² behind: contact potential +0.29 eV and work of separation 4.15 J/m², with a bare work function of 4.44 eV for Ta₂Ni and Si–Ni nearest across (its joined cell's furthest atom, of Ni, moved 2.27 Å; less sure, for a rearranged joined cell and a rearranged bare slab)", "another pair of endings ties with the first, in this ranking or in the potential's alone, so its values could have come first"], "bonding": "shortest distance across 2.12 Å (Si–Ni, the film's atom first); contacts within 1.17 times their covalent radii and 0.7 Å of both atoms' shortest: Si–Ni 7.8 per nm² at 2.12–2.47 Å, Si–Ta 22.2 per nm² at 2.47–3.03 Å, Ni–Ni 3.9 per nm² at 2.56–2.75 Å, Ni–Ta 11.7 per nm² at 2.73–3.26 Å", "structure": {"cell_A": [[-1.473, 7.694, 0.0], [-9.97, 0.0, 0.0], [0.0, 0.0, 35.84]], "symbols": "Ni Ta Ta Ta Ta Ni Ni Ta Ta Ta Ta Ni Ni Ta Ta Ta Ta Ni Ni Ta Ta Ta Ta Ni Ni Ta Ta Ta Ta Ni Ni Ta Ta Ta Ta Ni Ni Ta Ta Ta Ta Ni Ni Ta Ta Ta Ta Ni Ni Ta Ta Ta Ta Ni Ni Ta Ta Ta Ta Ni Si Ni Si Si Ni Si Si Ni Si Si Ni Si Si Ni Si Si Ni Si Si Ni Si Si Ni Si Si Ni Si Si Ni Si Si Ni Si Si Ni Si Si Ni Si Si Ni Si Si Ni Si Si Ni Si Si Ni Si Si Ni Si Si Ni Si Si Ni Si Si Ni Si Si Ni Si Si Ni Si Si Ni Si", "substrate_atoms": 60, "positions_from_the_learned_potential_A": [[-0.81, 1.24, 6.57], [-3.35, 4.66, 6.94], [-6.06, 6.68, 7.21], [-3.35, 1.68, 7.27], [-0.93, 3.6, 7.59], [-3.58, 7.12, 7.6], [-4.68, 5.39, 8.93], [-0.8, 1.19, 9.11], [-3.35, 3.16, 9.48], [-2.21, 5.83, 9.55], [-3.34, 0.11, 9.88], [-0.87, 3.63, 10.11], [-2.05, 1.88, 11.3], [-4.59, 5.41, 11.51], [-2.21, 7.38, 11.83], [-4.55, 2.33, 11.94], [-2.19, 4.3, 12.26], [-3.25, 0.13, 12.5], [-5.89, 6.08, 13.71], [-1.98, 1.89, 13.9], [-4.59, 3.88, 14.25], [-3.41, 6.54, 14.33], [-4.51, 0.78, 14.74], [-2.05, 4.29, 14.81], [-3.2, 2.54, 16.09], [-5.9, 6.1, 16.36], [-1.98, 0.31, 16.67], [-0.69, 2.99, 16.66], [-3.29, 4.96, 16.82], [-4.42, 0.8, 17.57], [-5.79, 1.24, 6.57], [-8.34, 4.66, 6.94], [-11.04, 6.68, 7.21], [-8.34, 1.68, 7.27], [-5.91, 3.6, 7.59], [-8.57, 7.12, 7.6], [-9.66, 5.39, 8.93], [-5.78, 1.19, 9.11], [-8.34, 3.16, 9.48], [-7.19, 5.83, 9.55], [-8.33, 0.11, 9.88], [-5.86, 3.63, 10.11], [-7.03, 1.88, 11.3], [-9.58, 5.41, 11.51], [-7.19, 7.38, 11.83], [-9.54, 2.33, 11.94], [-7.15, 4.31, 12.29], [-8.21, 0.13, 12.46], [-10.87, 6.08, 13.65], [-6.89, 1.93, 13.86], [-9.54, 3.9, 14.19], [-8.36, 6.52, 14.3], [-9.51, 0.84, 14.55], [-7.07, 4.37, 14.93], [-8.23, 2.64, 15.94], [-10.79, 6.15, 16.17], [-6.89, 0.51, 16.41], [-5.71, 3.18, 16.84], [-8.47, 4.96, 17.26], [-9.27, 0.79, 17.08], [-4.55, 0.09, 29.27], [-2.4, 0.52, 28.53], [-4.55, 6.09, 27.83], [-2.42, 0.52, 26.24], [-4.57, 6.08, 25.47], [-4.51, 0.11, 24.73], [-4.57, 6.06, 23.14], [-4.53, 0.08, 22.42], [-2.39, 0.59, 21.7], [-4.55, 0.05, 20.12], [-2.51, 0.68, 19.45], [-4.52, 6.31, 18.64], [-8.12, 1.37, 29.27], [-5.97, 1.8, 28.53], [-8.12, 7.37, 27.83], [-5.98, 1.8, 26.24], [-8.14, 7.37, 25.47], [-8.08, 1.39, 24.73], [-8.15, 7.35, 23.15], [-8.09, 1.39, 22.41], [-5.93, 1.81, 21.57], [-8.15, 1.37, 20.16], [-6.05, 1.68, 19.26], [-7.74, 7.15, 18.55], [-1.72, 2.65, 29.27], [-9.54, 3.09, 28.53], [-0.25, 0.96, 27.83], [-9.55, 3.08, 26.24], [-0.26, 0.95, 25.47], [-1.68, 2.67, 24.73], [-0.27, 0.98, 23.17], [-1.69, 2.7, 22.46], [-9.51, 3.12, 21.66], [-1.75, 2.79, 20.18], [-9.65, 3.23, 19.39], [-0.41, 1.1, 18.84], [-5.29, 3.93, 29.27], [-3.14, 4.37, 28.53], [-3.81, 2.24, 27.83], [-3.15, 4.37, 26.24], [-3.83, 2.24, 25.47], [-5.25, 3.96, 24.73], [-3.85, 2.21, 23.17], [-5.25, 3.9, 22.43], [-3.13, 4.42, 21.73], [-5.25, 3.77, 19.99], [-3.11, 4.56, 19.51], [-3.38, 2.63, 18.3], [-8.86, 5.21, 29.27], [-6.71, 5.65, 28.53], [-7.38, 3.52, 27.83], [-6.72, 5.65, 26.24], [-7.4, 3.52, 25.47], [-8.82, 5.24, 24.73], [-7.41, 3.52, 23.15], [-8.81, 5.25, 22.38], [-6.63, 5.6, 21.6], [-8.76, 5.23, 20.03], [-6.52, 5.5, 19.35], [-7.92, 2.52, 18.09], [-2.46, 6.5, 29.27], [-10.28, 6.93, 28.53], [-0.98, 4.81, 27.83], [-10.29, 6.93, 26.24], [-1.0, 4.8, 25.47], [-2.41, 6.52, 24.73], [-1.0, 4.83, 23.16], [-2.39, 6.57, 22.4], [-10.2, 6.94, 21.54], [-2.41, 6.65, 20.09], [-10.14, 7.01, 19.15], [-1.06, 4.94, 18.49]], "relaxed_positions_A": [[-0.81, 1.24, 6.57], [-3.35, 4.66, 6.94], [-6.06, 6.68, 7.21], [-3.35, 1.68, 7.27], [-0.93, 3.6, 7.59], [-3.58, 7.12, 7.6], [-4.68, 5.39, 8.93], [-0.8, 1.19, 9.11], [-3.35, 3.16, 9.48], [-2.21, 5.83, 9.55], [-3.34, 0.11, 9.88], [-0.87, 3.63, 10.11], [-2.05, 1.88, 11.3], [-4.59, 5.41, 11.51], [-2.21, 7.38, 11.83], [-4.55, 2.33, 11.94], [-2.17, 4.3, 12.26], [-3.23, 0.14, 12.5], [-5.88, 6.11, 13.72], [-1.96, 1.91, 13.92], [-4.59, 3.9, 14.27], [-3.41, 6.55, 14.37], [-4.48, 0.81, 14.75], [-2.04, 4.32, 14.85], [-3.17, 2.55, 16.13], [-5.87, 6.11, 16.36], [-1.92, 0.36, 16.7], [-0.65, 3.07, 16.7], [-3.27, 4.97, 16.89], [-4.37, 0.83, 17.54], [-5.79, 1.24, 6.57], [-8.34, 4.66, 6.94], [-11.04, 6.68, 7.21], [-8.34, 1.68, 7.27], [-5.91, 3.6, 7.59], [-8.57, 7.12, 7.6], [-9.66, 5.39, 8.93], [-5.78, 1.19, 9.11], [-8.34, 3.16, 9.48], [-7.19, 5.83, 9.55], [-8.33, 0.11, 9.88], [-5.86, 3.63, 10.11], [-7.03, 1.88, 11.3], [-9.58, 5.41, 11.51], [-7.19, 7.38, 11.83], [-9.54, 2.33, 11.94], [-7.14, 4.32, 12.3], [-8.2, 0.14, 12.47], [-10.87, 6.11, 13.68], [-6.9, 1.94, 13.88], [-9.55, 3.93, 14.21], [-8.37, 6.55, 14.36], [-9.49, 0.85, 14.57], [-7.07, 4.4, 14.94], [-8.24, 2.7, 15.96], [-10.78, 6.17, 16.23], [-6.83, 0.62, 16.44], [-5.71, 3.22, 16.85], [-8.47, 4.99, 17.32], [-9.23, 0.84, 17.08], [-4.58, 0.09, 29.38], [-2.43, 0.52, 28.64], [-4.58, 6.09, 27.94], [-2.44, 0.52, 26.35], [-4.6, 6.08, 25.58], [-4.54, 0.11, 24.84], [-4.57, 6.09, 23.24], [-4.54, 0.1, 22.53], [-2.4, 0.62, 21.77], [-4.53, 0.08, 20.21], [-2.46, 0.69, 19.51], [-4.52, 6.35, 18.65], [-8.15, 1.37, 29.38], [-6.0, 1.8, 28.64], [-8.15, 7.37, 27.94], [-6.01, 1.8, 26.35], [-8.17, 7.37, 25.58], [-8.11, 1.39, 24.84], [-8.15, 7.39, 23.26], [-8.09, 1.42, 22.5], [-5.92, 1.83, 21.64], [-8.11, 1.42, 20.21], [-5.98, 1.72, 19.32], [-7.67, 7.19, 18.55], [-1.75, 2.65, 29.38], [-9.57, 3.09, 28.64], [-0.27, 0.96, 27.94], [-9.58, 3.08, 26.35], [-0.29, 0.95, 25.58], [-1.71, 2.67, 24.84], [-0.27, 1.01, 23.27], [-1.69, 2.73, 22.56], [-9.52, 3.17, 21.73], [-1.74, 2.81, 20.25], [-9.62, 3.26, 19.44], [-0.37, 1.12, 18.86], [-5.32, 3.93, 29.38], [-3.17, 4.37, 28.64], [-3.84, 2.24, 27.94], [-3.18, 4.37, 26.35], [-3.86, 2.24, 25.58], [-5.27, 3.96, 24.84], [-3.85, 2.23, 23.27], [-5.25, 3.92, 22.54], [-3.12, 4.46, 21.79], [-5.24, 3.84, 20.1], [-3.09, 4.58, 19.58], [-3.45, 2.65, 18.38], [-8.89, 5.22, 29.38], [-6.74, 5.65, 28.64], [-7.41, 3.52, 27.94], [-6.75, 5.65, 26.35], [-7.43, 3.52, 25.58], [-8.84, 5.24, 24.84], [-7.41, 3.54, 23.25], [-8.81, 5.28, 22.49], [-6.63, 5.62, 21.7], [-8.75, 5.28, 20.11], [-6.53, 5.56, 19.46], [-7.87, 2.56, 18.13], [-2.49, 6.5, 29.38], [-10.3, 6.93, 28.64], [-1.01, 4.81, 27.94], [-10.32, 6.93, 26.35], [-1.03, 4.8, 25.58], [-2.44, 6.52, 24.84], [-1.0, 4.86, 23.26], [-2.39, 6.61, 22.5], [-10.2, 6.98, 21.61], [-2.39, 6.66, 20.15], [-10.13, 7.04, 19.25], [-1.05, 4.98, 18.55]], "largest_force_eV_per_A": 0.058}, "notes_on_the_results": {"warnings": ["The joined cell has rearranged, moving an atom of Si in NiSi₂ by 1.2 Å, and another search could end elsewhere."]}, "run_times": ["structure search with the learned potential PET-MAD and D3 (132 atoms): 282 s on 16 vCPUs (AMD EPYC).", "r²SCAN+rVV10 relaxation of a slab in our DFT code, 7 runs (60 to 132 atoms): 93 to 353 s each on 16 vCPUs (Intel Xeon).", "r²SCAN+rVV10 single point of a slab in our DFT code, 7 runs (60 to 132 atoms): 59 to 292 s each on 16 vCPUs (AMD EPYC, Intel Xeon)."]}